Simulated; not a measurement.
{"formula": "Cd4TeSe3", "space_group": "Pmm2", "property": "Seebeck coefficient against doping and temperature", "of": {"carriers": "holes"}, "method": {"name": "Boltzmann equation at a constant relaxation time, on HSE06's bands with spin–orbit coupling, as our own script fitted them to its levels and r²SCAN's", "program": "The DFT code and BoltzTraP2 26.3.1", "known_error": "In our tests on 16 doped crystals with gaps under 1 eV in r²SCAN, it missed 66 measured coefficients by 20 μV/K in the median, and nine in ten by under 70. Our checks add no k-points between the lines that a note describes, so a value can occasionally be off by several times what they show, above all where many bands cross near an edge, as in a supercell."}, "notes": ["Each mass is that of one parabolic band with as many holes and the same conductivity or Seebeck coefficient.", "The values without an axis are for grains of all orientations side by side.", "While one sign of carrier conducts, the coefficient depends on how the relaxation time changes with energy, and not on its length. The second set of values has scattering in proportion to the density of states, which in doped crystals missed measurements by more, nearly always falling short, and sometimes had the wrong sign.", "The highest power factor is sought among the dopings of 10¹⁷ to 10²¹ per cm³ that give the coefficient the carriers' own sign, and leave the Fermi level within 0.5 eV of the gap.", "Doping only moves the Fermi level in the static crystal's bands, which is crude at 10²¹ per cm³. Phonon drag and polarons are left out, and whether the crystal can be so doped or so heated isn't calculated.", "The remaining notes are on the crystal's structure and ground state.", "Without spin–orbit coupling, a narrow gap in r²SCAN+rVV10 of a compound of Sb, Te, Hg or Tl can be too wide as well as too narrow.", "With spin–orbit coupling a gap in r²SCAN+rVV10 is usually too narrow, so it needn't be nearer the real one than the gap without."], "structure": {"cell": {"a": 4.391, "b": 8.786, "c": 6.187}, "sites": [["Cd", "1a", 0, 0, 0], ["Cd", "1b", 0, 0.5, 0.038], ["Cd", "2h", 0.5, 0.2616, 0.5377], ["Te", "1c", 0.5, 0, 0.2792], ["Se", "1d", 0.5, 0.5, 0.278], ["Se", "2g", 0, 0.2585, 0.7789]], "relaxed_in": "r²SCAN+rVV10", "starting_structure": "a calculated one from the Materials Project"}, "values": {"net_doping_per_cm3": [1e+18, 1e+19, 1e+20, 1e+21], "seebeck_coefficient_microvolt_per_K": {"300 K": [443, 257, 117, 26], "600 K": [565, 370, 189, 56], "900 K": [624, 429, 239, 86]}, "seebeck_coefficient_with_scattering_by_density_of_states_microvolt_per_K": {"300 K": [340, 158, 55, 2], "600 K": [472, 278, 119, 14], "900 K": [509, 348, 168, 33]}, "seebeck_coefficient_by_axis_microvolt_per_K": {"a": {"300 K": [443, 257, 114, 20], "600 K": [559, 363, 181, 46], "900 K": [614, 418, 226, 73]}, "b": {"300 K": [400, 218, 108, 55], "600 K": [590, 398, 245, 103], "900 K": [690, 502, 318, 143]}, "c": {"300 K": [458, 272, 129, 26], "600 K": [583, 387, 204, 54], "900 K": [637, 442, 250, 83]}}, "conductivity_over_relaxation_time_1e18_per_ohm_m_s": {"300 K": [0.059, 0.56, 4.5, 29], "600 K": [0.045, 0.44, 4.0, 28], "900 K": [0.038, 0.38, 3.6, 27]}, "conductivity_over_relaxation_time_by_axis_1e18_per_ohm_m_s": {"a": {"300 K": [0.14, 1.3, 10, 54], "600 K": [0.1, 1.0, 9.0, 52], "900 K": [0.083, 0.82, 7.7, 49]}, "b": {"300 K": [0.012, 0.1, 0.59, 12], "600 K": [0.0078, 0.076, 0.7, 12], "900 K": [0.0084, 0.084, 0.85, 12]}, "c": {"300 K": [0.03, 0.29, 2.6, 21], "600 K": [0.026, 0.26, 2.5, 20], "900 K": [0.024, 0.24, 2.3, 18]}}, "undoped_seebeck_coefficient_microvolt_per_K": {"600 K": -660, "900 K": -458}, "undoped_seebeck_coefficient_with_scattering_by_density_of_states_microvolt_per_K": {"600 K": -972, "900 K": -649}, "undoped_seebeck_coefficient_by_axis_microvolt_per_K": {"a": {"600 K": -322, "900 K": -238}, "b": {"600 K": -973, "900 K": -655}, "c": {"600 K": -809, "900 K": -548}}, "undoped_conductivity_over_relaxation_time_1e18_per_ohm_m_s": {"600 K": 4.3e-05, "900 K": 0.0035}, "undoped_conductivity_over_relaxation_time_by_axis_1e18_per_ohm_m_s": {"a": {"600 K": 5.2e-05, "900 K": 0.0041}, "b": {"600 K": 3.7e-05, "900 K": 0.003}, "c": {"600 K": 4e-05, "900 K": 0.0033}}, "undoped_carriers_of_each_sign_per_cm3": {"600 K": 160000000000000.0, "900 K": 1.4e+16}, "fermi_level_below_the_valence_band_top_eV": {"300 K": [-0.06, 0.0, 0.09, 0.34], "600 K": [-0.2, -0.08, 0.06, 0.32], "900 K": [-0.36, -0.18, 0.01, 0.31]}, "conductivity_mass_in_electron_masses": {"300 K": [0.48, 0.5, 0.62, 0.97], "600 K": [0.63, 0.64, 0.7, 1.0], "900 K": [0.74, 0.74, 0.78, 1.1]}, "seebeck_mass_in_electron_masses": {"300 K": [0.67, 0.72, 0.94, 0.87], "600 K": [0.87, 0.88, 0.94, 0.95], "900 K": [0.93, 0.94, 0.96, 1.0]}, "highest_power_factor_over_relaxation_time_1e10_W_per_m_K2_s": {"300 K": 6.2, "600 K": 15, "900 K": 24}, "doping_at_that_power_factor_per_cm3": {"300 K": 1e+20, "600 K": 2e+20, "900 K": 3e+20}, "seebeck_coefficient_at_that_power_factor_microvolt_per_K": {"300 K": 115, "600 K": 150, "900 K": 156}, "gap_of_these_bands_eV": 1.16}, "ground_state": {"method": "r²SCAN+rVV10", "program": "dft", "energy_above_hull_meV_per_atom": 8, "magnetic_order": "none"}, "notes_on_the_results": {"notes": ["The bands are r²SCAN's, corrected by a fit to HSE06's own levels at 39 k-points. Near the edges the fit misses a point that is left out of it by about 1 meV, on average.", "The bands have a gap of 1.16 eV, against a gap of 0.76 eV in r²SCAN with spin–orbit coupling.", "Within 0.3 eV of their top, the valence bands have maxima at Γ (one valley) and at Γ (one valley, 0.16 eV lower).", "The sums count the calculated bands' states within 1.2 eV of the band edges, with BoltzTraP2's limit on the Fermi function's argument (fd._FD_XMAX) set to 60. For the second set, our script finds the mean squared velocity at each energy in bins of 0.005 meV, on up to eight randomly shifted k-meshes.", "BoltzTraP2 interpolated the bands from 481 k-points that symmetry leaves distinct, and misses further points near the edges by about 1 meV. The crystal's lattice planes lie up to 8.8 Å apart, so each k-point near a band edge was put on a line of 12 across the zone, at right angles to those planes. As a check, the sums were repeated with lines of half as many, and with a Fourier series that is smoother from one line to the next, each time with other random shifts. That changes the given tables of Seebeck coefficients and conductivities by 4% or less, with a coefficient's size taken as at least 86 μV/K and at most 500.", "At 900 K and light doping, the undoped crystal's own electrons and holes shrink the second set's values. Those values then hang on the gap.", "The undoped values hang on the gap, and the coefficient above all on the assumption that electrons and holes have the same relaxation time. At 600 and 900 K they hold only for a perfect crystal, since a real one's defects can outnumber so few carriers. At 300 K so few carriers cross the gap that they aren't given."]}, "run_times": {"this_property": ["r²SCAN single point, 2 runs (8 atoms): 9 s (54 k-points) and 18 s (144 k-points) on 4 vCPUs (Intel Xeon 6975P-C).", "r²SCAN single point with band energies, 2 runs (8 atoms, 96 k-points): 12 s (bands at 4 k-points) and 19 s (bands at 126 k-points) on 4 vCPUs.", "r²SCAN+SOC single point with band energies, 8 runs (8 atoms, 80 k-points): from 22 s (bands at 9 k-points) to 1.7 min (bands at 96 k-points) on 16 vCPUs, summing to 7.8 min.", "Gaussian-process model of a hybrid's correction to the bands, 3 runs: 1 to 3 s each on 4 vCPUs (Intel Xeon), summing to 7 s.", "HSE06+SOC single point with band energies, 2 runs (8 atoms, 16 k-points, light settings): 3.4 min (bands at 12 k-points) and 5.0 min (bands at 18 k-points) on 16 vCPUs (AMD EPYC).", "BoltzTraP2, band interpolation and Boltzmann transport, 3 runs (8 atoms, 10 bands): from 21 s to 31 s (both of those: 481 irreducible k-points) on 4 vCPUs (AMD EPYC), summing to 80 s.", "BoltzTraP2, band interpolation and search for valleys (8 atoms, 10 bands, 200 irreducible k-points): 12 s on 4 vCPUs (AMD EPYC).", "Together these used 4.5 vCPU-hours."]}}